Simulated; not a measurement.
{"series": "Ions by the loss of X from CFI2X, in the gas", "what_changes": "the ligand X", "about": "These values are gathered from the members' own records, and the series may have further members that aren't given here. A pair of members is compared in the methods that have both. The methods disagree on it if two put it in opposite orders, each by more than any stated margin, and it's otherwise too close to tell if one is within that margin. Signs are counted likewise. A percentage is null where the mean size is within the margin. Agreement between methods doesn't show that they're right.", "quantities": [{"quantity": "the threshold at 0 K of dissociative attachment, with the electron on what is lost, in eV", "methods_and_checks": ["A threshold is the least energy that an electron has to bring for the parts at rest, with no barrier or resonance calculated, and a negative one means that the step gives out energy. Single points in PySCF, in a triple-zeta basis with diffuse functions (quadruple zeta for CCSD(T)), on ωB97X-D3(BJ) structures, with a shared spin–orbit shift and, unless the value is vertical, zero-point energy. A member may never have been made. Each ion has the lowest form that any start reached. Other isomers weren't searched for, and may lie lower. Thresholds of attachment aren't checked against measurements."], "members": [{"member": "e⁻ + CHFI2 → CFI2 + H⁻ (X = H)", "ωB97M-V": 3.26, "PBE0-D3(BJ)": 3.25, "r²SCAN-D4": 3.08, "B2GP-PLYP-D3(BJ)": 3.42, "CCSD(T)": 3.28}, {"member": "e⁻ + CFClI2 → CFI2 + Cl⁻ (X = Cl)", "ωB97M-V": -0.42, "PBE0-D3(BJ)": -0.49, "r²SCAN-D4": -0.63, "B2GP-PLYP-D3(BJ)": -0.46, "CCSD(T)": -0.44}, {"member": "e⁻ + CFBrI2 → CFI2 + Br⁻ (X = Br)", "ωB97M-V": -0.8, "PBE0-D3(BJ)": -0.89, "r²SCAN-D4": -1.02, "B2GP-PLYP-D3(BJ)": -0.81, "CCSD(T)": -0.83}], "agreement": {"margin": 0.05, "all methods": {"on_each_member's_sign": {"agree": 3, "disagree": 0}, "on_each_pair's_order": {"agree": 3, "disagree": 0}}, "PBE0-D3(BJ) against ωB97M-V": {"on_each_member's_sign": {"agree": 3, "disagree": 0}, "on_each_pair's_order": {"agree": 3, "disagree": 0}, "mean_difference": -0.0567, "mean_absolute_difference_as_percent_of_the_mean_size": 3.8, "mean_absolute_difference_in_changes_between_members_as_percent_of_their_mean_size": 2.0}, "r²SCAN-D4 against ωB97M-V": {"on_each_member's_sign": {"agree": 3, "disagree": 0}, "on_each_pair's_order": {"agree": 3, "disagree": 0}, "mean_difference": -0.203, "mean_absolute_difference_as_percent_of_the_mean_size": 13.6, "mean_absolute_difference_in_changes_between_members_as_percent_of_their_mean_size": 1.0}, "B2GP-PLYP-D3(BJ) against ωB97M-V": {"on_each_member's_sign": {"agree": 3, "disagree": 0}, "on_each_pair's_order": {"agree": 3, "disagree": 0}, "mean_difference": 0.0367, "mean_absolute_difference_as_percent_of_the_mean_size": 4.7, "mean_absolute_difference_in_changes_between_members_as_percent_of_their_mean_size": 4.9}, "CCSD(T) against ωB97M-V": {"on_each_member's_sign": {"agree": 3, "disagree": 0}, "on_each_pair's_order": {"agree": 3, "disagree": 0}, "mean_difference": -0.01, "mean_absolute_difference_as_percent_of_the_mean_size": 1.6, "mean_absolute_difference_in_changes_between_members_as_percent_of_their_mean_size": 1.2}}}, {"quantity": "the threshold at 0 K of dissociative ionisation, in eV", "methods_and_checks": ["A threshold is the least energy that an electron has to bring for the parts at rest, with no barrier or resonance calculated, and a negative one means that the step gives out energy. Single points in PySCF, in a triple-zeta basis with diffuse functions (quadruple zeta for CCSD(T)), on ωB97X-D3(BJ) structures, with a shared spin–orbit shift and, unless the value is vertical, zero-point energy. A member may never have been made. Each ion has the lowest form that any start reached. Other isomers weren't searched for, and may lie lower. The check that follows covers only the members that are marked as within it. On 16 measured thresholds of dissociative ionisation (of halomethanes, three hydrides and three carbonyls), ωB97M-V is off by a mean of 0.25 eV (2.1%), which passes the limit of 3% that was set beforehand, as do its trends."], "members": [{"member": "e⁻ + CHFI2 → CFI2⁺ + H + 2 e⁻ (X = H)", "note": "It's within the check.", "ωB97M-V": 11.68, "PBE0-D3(BJ)": 11.54, "r²SCAN-D4": 11.45, "B2GP-PLYP-D3(BJ)": 11.52, "CCSD(T)": 11.65}, {"member": "e⁻ + CFClI2 → CFI2⁺ + Cl + 2 e⁻ (X = Cl)", "note": "It's within the check.", "ωB97M-V": 10.82, "PBE0-D3(BJ)": 10.73, "r²SCAN-D4": 10.63, "B2GP-PLYP-D3(BJ)": 10.65, "CCSD(T)": 10.73}, {"member": "e⁻ + CFBrI2 → CFI2⁺ + Br + 2 e⁻ (X = Br)", "note": "It's within the check.", "ωB97M-V": 10.08, "PBE0-D3(BJ)": 10.08, "r²SCAN-D4": 9.99, "B2GP-PLYP-D3(BJ)": 10.03, "CCSD(T)": 10.08}], "agreement": {"margin": 0.05, "all methods": {"on_each_member's_sign": {"agree": 3, "disagree": 0}, "on_each_pair's_order": {"agree": 3, "disagree": 0}}, "PBE0-D3(BJ) against ωB97M-V": {"on_each_member's_sign": {"agree": 3, "disagree": 0}, "on_each_pair's_order": {"agree": 3, "disagree": 0}, "mean_difference": -0.0767, "mean_absolute_difference_as_percent_of_the_mean_size": 0.7, "mean_absolute_difference_in_changes_between_members_as_percent_of_their_mean_size": 8.8}, "r²SCAN-D4 against ωB97M-V": {"on_each_member's_sign": {"agree": 3, "disagree": 0}, "on_each_pair's_order": {"agree": 3, "disagree": 0}, "mean_difference": -0.17, "mean_absolute_difference_as_percent_of_the_mean_size": 1.6, "mean_absolute_difference_in_changes_between_members_as_percent_of_their_mean_size": 8.8}, "B2GP-PLYP-D3(BJ) against ωB97M-V": {"on_each_member's_sign": {"agree": 3, "disagree": 0}, "on_each_pair's_order": {"agree": 3, "disagree": 0}, "mean_difference": -0.127, "mean_absolute_difference_as_percent_of_the_mean_size": 1.2, "mean_absolute_difference_in_changes_between_members_as_percent_of_their_mean_size": 7.5}, "CCSD(T) against ωB97M-V": {"on_each_member's_sign": {"agree": 3, "disagree": 0}, "on_each_pair's_order": {"agree": 3, "disagree": 0}, "mean_difference": -0.04, "mean_absolute_difference_as_percent_of_the_mean_size": 0.4, "mean_absolute_difference_in_changes_between_members_as_percent_of_their_mean_size": 5.6}}}, {"quantity": "the threshold at 0 K of dissociative attachment, with the electron on what remains, in eV", "methods_and_checks": ["A threshold is the least energy that an electron has to bring for the parts at rest, with no barrier or resonance calculated, and a negative one means that the step gives out energy. Single points in PySCF, in a triple-zeta basis with diffuse functions (quadruple zeta for CCSD(T)), on ωB97X-D3(BJ) structures, with a shared spin–orbit shift and, unless the value is vertical, zero-point energy. A member may never have been made. Each ion has the lowest form that any start reached. Other isomers weren't searched for, and may lie lower. Thresholds of attachment aren't checked against measurements."], "members": [{"member": "e⁻ + CHFI2 → CFI2⁻ + H (X = H)", "ωB97M-V": 1.55, "PBE0-D3(BJ)": 1.47, "r²SCAN-D4": 1.29, "B2GP-PLYP-D3(BJ)": 1.51, "CCSD(T)": 1.49}, {"member": "e⁻ + CFClI2 → CFI2⁻ + Cl (X = Cl)", "ωB97M-V": 0.7, "PBE0-D3(BJ)": 0.67, "r²SCAN-D4": 0.47, "B2GP-PLYP-D3(BJ)": 0.64, "CCSD(T)": 0.58}, {"member": "e⁻ + CFBrI2 → CFI2⁻ + Br (X = Br)", "ωB97M-V": -0.04, "PBE0-D3(BJ)": 0.02, "r²SCAN-D4": -0.17, "B2GP-PLYP-D3(BJ)": 0.02, "CCSD(T)": -0.08}], "agreement": {"margin": 0.05, "all methods": {"on_each_member's_sign": {"agree": 2, "disagree": 0, "too_close_to_tell": 1}, "on_each_pair's_order": {"agree": 3, "disagree": 0}}, "PBE0-D3(BJ) against ωB97M-V": {"on_each_member's_sign": {"agree": 2, "disagree": 0, "too_close_to_tell": 1}, "on_each_pair's_order": {"agree": 3, "disagree": 0}, "mean_difference": -0.0167, "mean_absolute_difference_as_percent_of_the_mean_size": 7.4, "mean_absolute_difference_in_changes_between_members_as_percent_of_their_mean_size": 8.8}, "r²SCAN-D4 against ωB97M-V": {"on_each_member's_sign": {"agree": 2, "disagree": 0, "too_close_to_tell": 1}, "on_each_pair's_order": {"agree": 3, "disagree": 0}, "mean_difference": -0.207, "mean_absolute_difference_as_percent_of_the_mean_size": 27.1, "mean_absolute_difference_in_changes_between_members_as_percent_of_their_mean_size": 8.2}, "B2GP-PLYP-D3(BJ) against ωB97M-V": {"on_each_member's_sign": {"agree": 2, "disagree": 0, "too_close_to_tell": 1}, "on_each_pair's_order": {"agree": 3, "disagree": 0}, "mean_difference": -0.0133, "mean_absolute_difference_as_percent_of_the_mean_size": 7.0, "mean_absolute_difference_in_changes_between_members_as_percent_of_their_mean_size": 7.5}, "CCSD(T) against ωB97M-V": {"on_each_member's_sign": {"agree": 2, "disagree": 0, "too_close_to_tell": 1}, "on_each_pair's_order": {"agree": 3, "disagree": 0}, "mean_difference": -0.0733, "mean_absolute_difference_as_percent_of_the_mean_size": 9.6, "mean_absolute_difference_in_changes_between_members_as_percent_of_their_mean_size": 5.0}}}]}